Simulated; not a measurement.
{"formula": "InAs", "space_group": "F-43m", "property": "point defect", "of": {"defect": "Te on As's site"}, "method": {"name": "HSE06 supercell at one k-point, with the atoms relaxed from where r²SCAN+rVV10 left them after a search in PBEsol, and corrected for its size, with r²SCAN+rVV10's changes of energy in a larger supercell of 128 atoms", "program": "VASP 6.6.1, with our DFT code for the band gap and the permittivities, and pydefect 0.10.1 for the correction", "known_error": "Twenty donors' levels were 0.13 eV from measured ones on average, but the eight deeper than 0.1 eV were 0.3 off and the worst 1.2; those tests had no larger supercell and no relaxation in the hybrid. This method failed a later check on impurities in Ge, which was that check's only host with a gap under 1 eV. It missed 9 of 19 measured levels, and we allowed at most a fifth. With each missed one put at a band edge, it was off by 31% of the gap on average, and a guess of mid-gap by 24%. That leaves out 11 more, which it hadn't settled or hadn't been run for."}, "notes": ["A shallow level's depth isn't the hybrid's own, since the model takes its mass and permittivity from the study in r²SCAN."], "caution": "Some of these results are doubtful; see the notes after them.", "values": {"host_band_gap_eV": 0.43, "stable_charges": [1, 0], "transition_levels": [{"charges": "+1/0", "above_valence_band_eV": 0.43, "below_conduction_band_eV": 0.0, "kind": "shallow donor"}]}, "structure": {"cell": {"a": 6.082}, "sites": [["In", "4a", 0, 0, 0], ["As", "4c", 0.25, 0.25, 0.25]], "relaxed_in": "r²SCAN+rVV10", "starting_structure": "a measured one from the Crystallography Open Database"}, "ground_state": {"method": "r²SCAN+rVV10", "program": "our DFT code", "energy_above_hull_meV_per_atom": 0, "magnetic_order": "none"}, "notes_on_the_results": {"notes": ["Charges from +1 to −1 were calculated, in a supercell of 54 atoms whose images lie 12.9 Å apart. There, at one mean-value k-point, away from Γ, VASP relaxed ten defect structures with PBEsol, and then, with r²SCAN+rVV10, the best at each charge that the defect held. A relaxation stops, often at its first step in the second functional, once it is predicted to gain under 4 meV more in the first or 8 meV in the second, and that gain is counted. One that runs out of steps may have up to 50 meV left. The size correction (after Kumagai and Oba) uses a static permittivity of 14.9, from our DFT code's perturbation theory with r²SCAN. That functional gives this crystal a direct gap of only 0.15 eV, so the permittivity is a rough one, from a coarse k-mesh that avoids the points of high symmetry.", "VASP then relaxed the perfect cell and three of the defect's structures in HSE06, on the same lattice but without dispersion forces. The perfect cell's atoms hardly moved. The valence-band top is the perfect cell's highest level, moved by r²SCAN's step from its k-point to the true top, and the gap of 0.4 eV is HSE06's by our DFT code.", "With r²SCAN+rVV10, VASP also relaxed the states that are stable or nearly so in a larger supercell, of 128 atoms whose images lie 17.2 Å apart, and corrected them likewise. That changed their energies by −0.02 eV at +1. HSE06 wasn't run in that cell, and its energies at those charges are given the same changes.", "As the Fermi level rises through the gap, the defect's charge goes from +1 to 0. (+1/0) is shallow: no deeper state of its electron was found, and a hydrogen-like model with a calculated band mass of 0.046 free-electron masses binds it by under 0.01 eV. No negative state was found to be stable in the gap.", "Counting from the valence-band top, the study from r²SCAN+rVV10's energies, in the same gap, has (+1/0) shallow, under 0.01 eV from the conduction-band bottom by a hydrogen-like model.", "At a charge of +1, it has 4 In at 2.86 Å, where As had 4 In at 2.63 Å.", "In HSE06 some of the charge is in a band at a charge of 0, so that state is left out.", "The defect's own relaxation in HSE06 gained 0.00 eV at +1 and 0.01 eV at −1.", "At a charge of −1 the extra electrons spread widely from each of the search's usual starting structures that settled in PBEsol, whose conduction band lies too low. So three distorted starting structures were relaxed again at a k-point where that band lies 0.63 eV higher. The lowest structure that kept those electrons localised was relaxed in r²SCAN+rVV10 at the usual k-point, and kept them there too.", "These further numbers aren't settled. A state at a charge of 0 isn't counted, since some of the charge is in a band. If it is counted, then by HSE06's own states, at +1, 0 and −1, (+1/0) lies 1.38 eV inside the conduction band. The energy of so spread an electron depends on the cell. At its one k-point, the perfect crystal's lowest empty level lies 1.58 eV above the conduction-band bottom, and the electron gains up to 0.09 eV by exchange with itself.", "With so narrow a gap in r²SCAN the bands are far from parabolic, so the band mass is rough, and so is a shallow level's depth. Only the nearest neighbours are listed, so longer bonds may be left out.", "The functionals r²SCAN+rVV10, HSE06 and DD-RSH-CAM agree that this defect can turn positive (a donor level), and that it is stable at a charge of +1 and 0. A level counts here however deep it is, and needn't dope the crystal. The one level that can be compared is (+1/0): r²SCAN+rVV10, HSE06 and DD-RSH-CAM make it shallow by the same hydrogen-like model, and differ by 2% of the gap. These results aren't independent: each hybrid starts from r²SCAN+rVV10's structures and spins and tries no other charge, and r²SCAN+rVV10 takes HSE06's band edges.", "The remaining notes are on the crystal's structure and ground state.", "In r²SCAN+rVV10, a gap as narrow as this crystal's is often half the real one, or less."]}, "run_times": {"this_property": ["Our DFT code, r²SCAN single point, 2 runs (2 atoms): 2 s (6×6×6 k-mesh) and 6 s (9×9×9 k-mesh) on 4 vCPUs (AMD EPYC 9R45).", "Our DFT code, r²SCAN single point with band energies, 4 runs (2 atoms, 7×7×7 k-mesh): from 3 s (bands at 2 k-points) to 5 s (bands at 4 k-points) on 4 vCPUs, summing to 16 s.", "Our DFT code, HSE06 single point with band energies, 2 runs (2 atoms, 7×7×7 k-mesh): 5 s (bands at 1 k-point) and 17 s (bands at 2 k-points) on 16 vCPUs (AMD EPYC).", "Our DFT code, r²SCAN DFPT permittivity and Born charges with their ground state (2 atoms, 5×5×5 k-mesh): 16 s on 4 vCPUs (Intel Xeon Platinum 8488C).", "Our DFT code, r²SCAN DFPT Γ-point phonons with their ground state (2 atoms, 5×5×5 k-mesh): 31 s on 4 vCPUs (Intel Xeon Platinum 8259CL).", "pydefect, finite-size charge corrections, 13 runs: 2 to 3 s each on 4 vCPUs (AMD EPYC), summing to 29 s.", "Its runs, timed or not, include those on the perfect crystal, and the semilocal search for the defect's structures."]}}